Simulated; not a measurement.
{"formula": "CaZn2AlSi", "space_group": "Imm2", "property": "orbital make-up of the electronic states", "method": {"name": "r²SCAN, with Löwdin's projections of the states", "program": "our DFT code", "known_error": "In our tests on 61 crystals, our DFT code and VASP agreed within 0.05 eV on a centre and 1 point on a share nine times in ten, but another choice of orbitals often changes a share by 10 to 60% of itself, and typically moves a centre by 0.1 eV, or by 0.3 for an early metal's d and 0.7 for a metal's p."}, "notes": ["Our DFT code projects the states on free atoms' orbitals, made orthogonal by Löwdin's method, and our own script averages over energy, so counts and shares are approximate.", "A shell's centre is the mean energy of the middle 80% of its filled states, over all its element's atoms, and its marks are the means around their 10% and 90% points. Its count includes its share of the bonds, so a formally empty shell has one too.", "In our tests against measurement (in arXiv:1505.05245 and arXiv:2007.11150), r²SCAN put the d states of Zn and Cd 1.6 to 3.2 eV too high.", "Energies are from the Fermi level, and states are counted down to −17 eV. A shell may have gaps between its marks, so its centre is a mean and needn't be a level. Weight in a distant band can pull a mark far out, and the centre too.", "Densities of states are of both spins, and are converged to about 5%, except beside narrow peaks and in dips. Those at the Fermi level are averaged over about 0.1 eV, so beside a steep edge they take in its tail.", "The rest of the states lies in shells that aren't named, such as most elements' outer s, or in no orbital, as between the atoms. Most metals' empty p shells aren't projected on, so their neighbours' counts and shares take in part of that weight.", "The empty d shell of Ca is projected on for the shares, and not for the counts.", "The d shell of Ca is wide enough to take in part of the neighbours' states, so its weight at the Fermi level can be too high."], "structure": {"cell": {"a": 4.057, "b": 4.118, "c": 10.911}, "sites": [["Ca", "2a", 0, 0, 0], ["Zn", "2a", 0, 0, 0.3864], ["Zn", "2b", 0, 0.5, 0.7466], ["Al", "2b", 0, 0.5, 0.2489], ["Si", "2a", 0, 0, 0.6069]], "relaxed_in": "r²SCAN", "starting_structure": "a calculated one from the Alexandria database"}, "values": {"filled_shells": {"Zn 3d": {"electrons_per_atom": 9.9, "centre_eV": -7.95, "lower_mark_eV": -8.3, "upper_mark_eV": -7.5}, "Al 3p": {"electrons_per_atom": 2.9, "centre_eV": -3.87, "lower_mark_eV": -8.7, "upper_mark_eV": -1.0}, "Si 3p": {"electrons_per_atom": 3.8, "centre_eV": -3.36, "lower_mark_eV": -6.8, "upper_mark_eV": -1.2}}, "states_at_the_fermi_level_per_eV_per_atom": 0.2, "mean_states_per_eV_per_atom_in_ranges_from_the_fermi_level": {"−1.5 to 0 eV": 0.25, "−0.3 to 0 eV": 0.2, "0 to 0.3 eV": 0.19, "0 to 1.5 eV": 0.32}, "shares_at_the_fermi_level_percent": {"Ca 3d": 30, "Al 3p": 22, "Si 3p": 13, "Zn 3d": 1, "the rest": 34}, "states_at_the_fermi_level_per_eV_per_atom_of_its_element": {"Ca 3d": 0.29, "Zn 3d": 0.007, "Al 3p": 0.22, "Si 3p": 0.13}}, "ground_state": {"method": "r²SCAN", "program": "our DFT code", "energy_above_hull_meV_per_atom": 0, "magnetic_order": "none"}, "notes_on_the_results": {"notes": ["Within 1.5 eV of the Fermi level the density of states, per eV and atom and averaged over about 0.1 eV, is highest (0.46) at +1.05 eV. Within 1.5 eV of the Fermi level it is lowest (0.17) at +0.30 eV."]}, "run_times": {"this_property": ["Our DFT code, r²SCAN single point with density of states, 2 runs (5 atoms, 9×9×9 k-mesh, 17×17×17 k-mesh for the density of states): 19 to 20 s each on 16 vCPUs (AMD EPYC).", "Of these, the runs added for the analysis of the shells (methods run: r²SCAN) used 5.3 vCPU-minutes.", "Of these, the runs added for the analysis of the Fermi level (methods run: r²SCAN) used 5.1 vCPU-minutes.", "A calculation may also rest on runs that weren't added for it."]}}